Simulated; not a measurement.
{"formula": "WB2", "space_group": "P6_3/mmc", "property": "orbital make-up of the electronic states", "method": {"name": "r²SCAN, with Löwdin's projections of the states", "program": "our DFT code", "known_error": "In our tests on 61 crystals, our DFT code and VASP agreed within 0.05 eV on a centre and 1 point on a share nine times in ten, but another choice of orbitals often changes a share by 10 to 60% of itself, and typically moves a centre by 0.1 eV, or by 0.3 for an early metal's d and 0.7 for a metal's p."}, "notes": ["Our DFT code projects the states on free atoms' orbitals, made orthogonal by Löwdin's method, and our own script averages over energy, so counts and shares are approximate.", "A shell's centre is the mean energy of the middle 80% of its filled states, over all its element's atoms, and its marks are the means around their 10% and 90% points. Its count includes its share of the bonds, so a formally empty shell has one too.", "Energies are from the Fermi level, and states are counted down to −17 eV. A shell may have gaps between its marks, so its centre is a mean and needn't be a level. Weight in a distant band can pull a mark far out, and the centre too.", "Densities of states are of both spins, and are converged to about 5%, except beside narrow peaks and in dips. Those at the Fermi level are averaged over about 0.1 eV, so beside a steep edge they take in its tail.", "The rest of the states lies in shells that aren't named, such as most elements' outer s, or in no orbital, as between the atoms. Most metals' empty p shells aren't projected on, so their neighbours' counts and shares take in part of that weight.", "These states are calculated without spin–orbit coupling, which would split W 5d.", "The remaining notes are on the crystal's structure and ground state.", "A real form can lie above another if it is made at high pressure or temperature. DFT can also misrank two forms, as r²SCAN puts rutile above anatase, and hcp Co above bcc."], "structure": {"cell": {"a": 3.012, "c": 13.95}, "sites": [["W", "4f", "1/3", "2/3", 0.6355], ["B", "2b", 0, 0, 0.25], ["B", "2c", "1/3", "2/3", 0.25], ["B", "4f", "1/3", "2/3", 0.0233]], "relaxed_in": "r²SCAN", "starting_structure": "a measured one from the Crystallography Open Database"}, "values": {"filled_shells": {"W 5d": {"electrons_per_atom": 4.9, "centre_eV": -4.43, "lower_mark_eV": -9.3, "upper_mark_eV": -0.9}, "B 2p": {"electrons_per_atom": 2.5, "centre_eV": -6.3, "lower_mark_eV": -11.3, "upper_mark_eV": -2.9}}, "states_at_the_fermi_level_per_eV_per_atom": 0.25, "mean_states_per_eV_per_atom_in_ranges_from_the_fermi_level": {"−1.5 to 0 eV": 0.2, "−0.3 to 0 eV": 0.28, "0 to 0.3 eV": 0.22, "0 to 1.5 eV": 0.29}, "shares_at_the_fermi_level_percent": {"W 5d": 80, "B 2p": 18, "the rest": 3}, "states_at_the_fermi_level_per_eV_per_atom_of_its_element": {"W 5d": 0.59, "B 2p": 0.065}}, "ground_state": {"method": "r²SCAN", "program": "our DFT code", "energy_above_hull_meV_per_atom": 34, "magnetic_order": "none"}, "notes_on_the_results": {"notes": ["Within 1.5 eV of the Fermi level the density of states, per eV and atom and averaged over about 0.1 eV, is highest (0.33) at the upper end of that range. Within 1.5 eV of the Fermi level it is lowest (0.12) at −1.40 eV.", "The remaining notes are on the crystal's structure and ground state.", "The crystal lies 34 meV per atom above another structure of this formula, one from our own calculations in space group P6_3/mmc too but with its atoms arranged differently."]}, "run_times": {"this_property": ["Our DFT code, r²SCAN single point with density of states (12 atoms, 588 k-points, 3,125-point k-mesh for the density of states): 5 s on 16 vCPUs (AMD EPYC)."]}}